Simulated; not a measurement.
{"material": "amorphous La₈₅Ta₉Hf₆ oxide", "nominal_atomic_percent": {"Hf": 2.29, "La": 32.44, "O": 61.83, "Ta": 3.44}, "how_its_cells_were_made": "The learned potential PET-MAD-S 1.6 cooled 6 melts of about 100 atoms (starting temperature 3500 to 4200 K) at 79 to 730 K/ps, with its pressure corrected to DFT's, to 45% of their starting temperature, and then to 300 K in a few ps. VASP, in r²SCAN+rVV10 without spin, then relaxed each glass's atoms and volume at 0 K. Springs kept the hot anions from pairing. So fast a quench leaves more disorder than a real glass has, and the composition may really crystallise or unmix.", "cell": "Number 4 of 6. One cell's values scatter about the glass's.", "atoms_in_the_cell": {"Hf": 2, "La": 32, "O": 62, "Ta": 4}, "structure": {"method": "A learned potential's quench, last relaxed in r²SCAN+rVV10 by our DFT code.", "cubic_cell_side_angstrom": 11.714, "positions_angstrom": {"Hf": [[1.69, 7.18, 1.9], [7.78, 3.21, 3.9]], "La": [[5.58, 6.58, 3.2], [9.65, 0.96, 2.07], [9.88, 0.29, 5.93], [7.14, 7.1, 10.2], [1.03, 3.05, 8.35], [1.58, 0.62, 0.36], [4.22, 0.52, 8.33], [11.36, 9.17, 11.48], [10.44, 5.22, 4.93], [9.09, 6.62, 1.64], [6.68, 11.69, 4.21], [1.2, 6.86, 9.41], [11.43, 4.36, 0.39], [10.02, 1.18, 10.15], [5.48, 0.94, 0.58], [0.86, 11.13, 8.63], [1.61, 1.0, 5.17], [8.67, 8.6, 4.56], [2.09, 5.46, 5.64], [3.71, 9.89, 2.91], [9.95, 5.17, 8.71], [7.32, 10.9, 9.71], [7.62, 2.4, 7.63], [2.34, 9.05, 6.21], [3.82, 9.32, 11.2], [7.14, 5.64, 6.4], [6.11, 9.25, 6.81], [10.04, 8.78, 7.85], [4.14, 5.68, 0.09], [11.61, 9.94, 3.37], [7.48, 3.79, 0.23], [4.57, 3.31, 5.38]], "O": [[2.46, 6.8, 7.45], [7.92, 10.5, 5.71], [2.57, 11.27, 6.96], [6.15, 11.46, 7.73], [0.77, 8.9, 7.89], [8.73, 10.51, 2.85], [4.09, 8.61, 7.8], [7.81, 4.6, 8.37], [7.06, 2.2, 2.18], [6.65, 7.56, 5.12], [6.44, 2.05, 5.29], [10.55, 10.45, 9.65], [9.28, 6.79, 6.53], [10.68, 7.41, 9.58], [6.01, 10.7, 2.11], [7.96, 11.5, 0.31], [6.36, 4.63, 4.28], [11.28, 11.29, 0.99], [9.73, 2.62, 0.32], [1.75, 7.34, 3.99], [2.46, 3.01, 6.38], [10.15, 7.14, 3.66], [4.63, 3.21, 0.04], [1.11, 2.69, 1.47], [7.82, 8.91, 8.74], [5.99, 4.91, 10.32], [10.69, 9.81, 5.62], [3.64, 5.04, 9.27], [3.52, 4.81, 3.69], [9.19, 8.8, 0.59], [5.27, 2.88, 7.85], [8.76, 1.4, 4.2], [0.14, 5.01, 6.94], [6.16, 6.99, 8.02], [11.35, 0.45, 3.95], [8.78, 0.53, 8.25], [2.14, 5.12, 1.43], [0.42, 4.73, 10.01], [0.59, 1.35, 10.07], [9.01, 5.44, 11.25], [1.83, 10.37, 10.6], [11.53, 6.72, 1.18], [10.2, 2.93, 8.73], [4.65, 7.33, 10.11], [6.56, 9.07, 11.52], [0.82, 4.04, 3.96], [1.41, 9.17, 1.72], [4.99, 11.22, 10.34], [2.15, 7.39, 11.43], [8.72, 3.84, 5.67], [3.85, 7.64, 1.83], [9.09, 4.38, 2.85], [3.12, 2.14, 3.51], [4.53, 5.54, 6.56], [7.38, 8.17, 2.48], [3.32, 2.27, 9.63], [0.15, 1.11, 7.0], [3.56, 11.4, 1.13], [6.41, 5.76, 1.2], [4.88, 10.13, 4.89], [1.93, 10.49, 4.28], [6.47, 2.14, 10.12]], "Ta": [[2.2, 3.65, 2.78], [7.61, 9.77, 1.31], [4.29, 6.63, 8.2], [4.91, 3.38, 9.72]]}}, "density": {"method": "The volume that VASP's r²SCAN+rVV10 gave after the learned potential's quench.", "known_error": "It was 4% from the measured density (root mean square) in 45 oxide glasses and dense films.", "g_per_cm3": 6.73}, "thermal_conductivity": {"method": "Calculated by the harmonic theory of Allen and Feldman, in r²SCAN+rVV10 without spin, by our plane-wave PAW DFT code. That relaxed the cell's atoms again at its volume, to 0.003 eV/Å, and found its force constants by perturbation theory, at 500 eV and Γ. They were interpolated to 4×4×4 wavevectors, with the long-ranged forces of the Born charges. A mode's diffusivity sums its couplings to the others by the heat flux, and we gave that sum's delta function a Gaussian's standard deviation of 0.84 meV, which is four spacings of the lower half of the modes. The modes have Bose–Einstein statistics, and the structure is frozen at every temperature. Anharmonicity, the long free paths of sound waves, any electrons' heat and a film's interfaces are left out.", "known_error": "It usually reads low, and it failed its check on films. For about 55 bulk oxide glasses at room temperature, it gave a median 0.8 of the measured value, and 0.65 to 1.1 for eight in ten. About a quarter of those were measured as diffusivities, which we multiplied by our own heat capacities. For 19 oxide and nitride films the median was 0.8 too, but that range was 0.5 to 1.6, and it predicted the changes between one laboratory's films no better than assuming none. In–Zn and In–Ga–Zn oxides read 0.45 to 0.75, and no oxide of Hf or Zr could be checked. Other temperatures are nearly unchecked, and the cold values can be much lower still, as Si₃N₄'s was at 100 K.", "at_300_k_w_per_m_k": 0.712, "along_x_y_and_z_at_300_k_w_per_m_k": [0.685, 0.748, 0.704], "by_temperature_w_per_m_k": {"100 K": 0.416, "150 K": 0.542, "200 K": 0.624, "250 K": 0.677, "300 K": 0.712, "400 K": 0.753, "500 K": 0.775, "600 K": 0.787}}, "dielectric_response": {"method": "Perturbation theory in r²SCAN+rVV10 by our DFT code, on a shifted 2×2×2 mesh, with the ions' part from the harmonic modes at Γ. One soft mode can dominate that part in a cell.", "known_error": "These weren't themselves checked against measurements. In 356 oxide cells both constants were a median 2% above those of a method in VASP, whose static constant erred by about 25% against measured oxides. That one was 1.6 to 1.8 times too high for five of nine films with much La or Zr, and only 0.4 to 0.6 of the four highest measured constants, those of Nb₂O₅, SrTa₂O₆, LaLuO₃ and a bismuth borate.", "electronic_dielectric_constant": 4.38, "static_dielectric_constant": 26.3, "mean_born_charges_e": {"Hf": 4.95, "La": 4.11, "O": -2.65, "Ta": 5.75}}, "notes_on_the_results": {"remarks": ["2 of the 6 melts showed Bragg peaks at first, and ended amorphous only when cooled again, faster."]}, "run_times": ["r²SCAN+rVV10 relaxation, perturbation theory with a field and Allen–Feldman sums in our DFT code (100 atoms): 881 s on 16 vCPUs (AMD EPYC)."]}